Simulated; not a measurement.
{"title": "A matched pair for the selective deposition of Mo: MoO₂Cl₂, with SiMe₃(NMe₂) as the inhibitor, on TaN(100) and on HfO₂", "precursor": "MoO₂Cl₂ [dichlorodioxomolybdenum]", "inhibitor": "SiMe₃(NMe₂) [(dimethylamino)trimethylsilane]", "co-reactant": "H₂ [hydrogen]", "series": ["Selective deposition: MoO₂Cl₂ [dichlorodioxomolybdenum], after SiMe₃(NMe₂) [(dimethylamino)trimethylsilane], on two surfaces. The first is each member in turn, and the second is amorphous HfO₂ with 6.7 OH per nm²", "Selective deposition: MoO₂Cl₂ [dichlorodioxomolybdenum], after each inhibitor, on two surfaces. The first is bare cubic TaN(100), distorted, and the second is amorphous HfO₂ with 6.7 OH per nm²"], "method": "Plane-wave PAW DFT, on periodic slabs. Learned potentials quenched any glass and proposed the poses and paths, and r²SCAN+rVV10 refined the lowest, so it gives the structures, bond lengths and charges. The other functionals' energies are single points on those structures, with hybrids only where the slab has a gap. A lower pose or path may exist, and only a few sorts of first reaction were searched. On a layer those were up to three sorts at what is left of the surface, and one attack on the inhibitor.", "known_errors": "Such calculations failed our test of whether they predict a measured selectivity. A kinetic rule, which we fixed beforehand, turned their energies into a call of growth on one surface, on the other, or with no selectivity. It was right for 22 of 50 published cases (44%), where always saying “no selectivity” is right for 25. Of the 25 selective cases it got 6 and had 3 backwards, and it called 9 of the other 25 selective. Where all the functionals agreed it was right for 19 of 38. On 24 further cases it got 11, as does that same guess. This tests the slabs, the energies and that rule together, and says nothing of any one energy's accuracy. The simpler comparisons of rates that are given here weren't tested themselves, and neither they nor the methods' agreement should be read as a forecast of whether or where a film grows. Each surface is one small, ideal patch, which is taken to stay as it is. A rate is that of the most reactive site that was found, however scarce, so a face with few such sites can seem as reactive as one with many. Steps, grain boundaries, dirt, later reactions, the precursor's decomposition in the gas and the growth of nuclei are left out, so a ratio of first steps' rates isn't a film's selectivity. This method's transition states missed our check against measurements: r²SCAN+rVV10 put 18 of 19, mostly of small molecules on silicon and metals, lower against the gas than experiments do, and was off by 0.38 eV on average (76% of their mean size, or 3.7 decades in a rate at 250 °C), and rev-vdW-DF2 by 0.30 eV (59%). A second check judged r²SCAN+rVV10's mean errors by pass marks that we fixed beforehand. Its measurements are mostly of small molecules, and its desorptions mostly of weakly bound ones, near 200 K. The 55 free-energy barriers to desorption from metals were 22% off, mostly too high, which passes, but is no better than guessing one value for all (rev-vdW-DF2 was 30% off, mostly too low, and misses). Without Au and Ag r²SCAN+rVV10's error is 32%, which would miss. The 31 on bare oxides and graphite were 18% off, which passes (rev-vdW-DF2 was 29% off, and misses). The 20 prefactors of desorption were 1.5 decades off, mostly too high, which only just passes, but is no better than guessing one value for all. The 16 free-energy barriers to a first reaction on metals were 26% off, mostly too low, which misses (rev-vdW-DF2 was 26% off, mostly too low, and misses). The 14 free-energy barriers to a layer's decomposition on metals were 51% off, mostly too high, which misses, and is no better than guessing one value for all (rev-vdW-DF2 was 50% off, and misses). The worst was four times too high, in a perfect layer that left its fragments no free site, and 3 more layers gave no value. The 10 chances that a precursor reacts at a collision were 4.2 decades off, too high in 8, which misses, and is no better than guessing one value for all (rev-vdW-DF2 was 4.0 decades off, too high in 8, and misses). About half of those references are our estimates from the dose that saturates a face, whereas the calculation is for its best site. The 12 chances that H₂ or CH₄ reacts at a collision with a metal were 1.6 decades off, too high in 12, which passes (rev-vdW-DF2 was 1.0 decades off, too high in 10, and passes). The 43 full layers' densities were 27% off, which misses. On metals the outcome was right for 42 of 43 molecules that react on heating, and 18 of 27 that leave whole, which misses. Another 5 of its slowest cases hadn't ended. No rate was checked for a precursor of Mo, Ru or Hf, on a native oxide, or for any precursor on a layer. The TaN(100) slab isn't in its lowest form. The values here count from the slab as it was prepared, unless they say otherwise. We didn't test whether a state has taken a lower form. Our TaN(100) has only three planes, which may be too few. ", "definitions": "Energies are electronic ones, in eV, with no zero-point term. A binding energy, a top and a reaction energy count from the surface and the molecule apart, and are negative where they lie lower. A reaction's top is its highest saddle, or what stands in for one, and its products may lie higher still. Its barrier is that top above the whole molecule's bound state, as it's given. No barrier was searched between that state and the gas or a path's start, so the desorption barrier is taken as the binding's size. A reaction's values are those of the site where its path was followed, and its product may lie lower at another. A table of the fastest reaction's rates takes each method's own fastest at each temperature. But on a layer each reaction's way in from the gas was followed too, and gives the top where it's the harder step. A layer's loss counts from the intact layer, with any co-reactant apart. It's that of one of the better-held molecules, so a weaker one may go sooner, and the last ones later. A method that has no value for it is given r²SCAN+rVV10's in the fates. Those and the uptakes are a freshly dosed layer's, before any co-reactant. A star marks what is bound to the surface, and ·H a molecule or ligand that has taken up a hydrogen.", "rates": {"about": "Rates are by transition-state theory, from each named method's energies on r²SCAN+rVV10's structures, with a value for each temperature. The spread is the range of the methods' logarithms. rev-vdW-DF2 and optB88-vdW are close kin, so their agreement shows little. Gases are ideal, with their translation, rigid rotation, symmetry number and spin. Calculated vibrations are r²SCAN+rVV10's harmonic ones, of the whole molecule and of the surface's light atoms that it engages. A small imaginary one counts as real, and any under 50 cm⁻¹ is raised to that. Vibrations from the clean face are r²SCAN+rVV10's harmonic ones for the same sort of state without the inhibitor, so they leave out any entropy that crowding takes. Estimated vibrations come from a rule of ours, which turns a gas's rigid motions into soft vibrations and is fitted to calculated ones, so their prefactors are only typical ones. On 919 calculated states, most of them outside that fit, it misses the free energy's thermal part by 12% on average (about 13-fold in a rate at 280 °C), and by far more with bulky ligands, so it's shifted to match a like calculated state where there is one. Every site is taken to cover 0.2 nm², to match the calculated one, to ignore its neighbours and to trap each molecule that strikes it while it's empty. Desorption follows from that by detailed balance. “At once” marks a constant over kT/h, about 10¹³ s⁻¹, where this theory fails and no spread is given. A reaction's rate is how fast an unreacted site is converted for good, if that were its only reaction. A product can fall back until its by-product leaves, or until a further step uses it up, which is assumed to take a second. Only the time that a site spends unreacted is counted, so a rate can exceed that step's. A reaction with no barrier, whose product lies below the bound molecule, is taken straight from the gas, with no wait as that molecule, so its rate is an upper limit. A layer's group that leaves as a molecule counts as lost only once it's in the gas. An H atom that splits off an arriving molecule on a metal is assumed not to return. The rate includes the wait for a molecule, so it can't exceed the collisions, and methods that all reach that limit may still differ on the barrier. Tunnelling, other conformers and a weakly bound molecule's free gliding are left out, so the spread isn't the whole error. These are single steps on an ideal face, and not rates of growth.", "celsius": [250, 400, 550], "pressures_Pa": {"precursor": 10, "inhibitor": 100, "co-reactant": 100}}, "surfaces": {"TaN(100)": {"is": "bare cubic TaN(100), distorted", "note": "Real cubic TaN has vacancies. This perfect, thin slab distorts, which lifts one top N in four and lowers the energy by about 0.17 eV for each top Ta. That pattern is this cell's, not a measured one, and an adsorbate can change it.", "work_function_eV": {"r²SCAN+rVV10": 3.34}}, "HfO₂": {"is": "amorphous HfO₂ with 6.7 OH per nm²", "note": "This is one patch of 1.2 nm² of one glass, whose sites differ from each other and from other patches'.", "slab's_band_edges_from_the_vacuum_eV": {"r²SCAN+rVV10": {"highest_filled": -5.69, "lowest_empty": -1.4}, "HSE06-D3(BJ)": {"highest_filled": -6.39, "lowest_empty": -1.07}}}}, "precursor_on_the_clean_surfaces": {"HfO₂": {"cell": "1.19 nm², 105 atoms before the gas, 1×1 k-points and 540 eV", "doubts": ["Some of these results are doubtful; see the notes after them."], "whole_molecule": {"held_by": "2 bonds between its Mo and the face's O, 1 bond between its O and the face's Hf, 1 hydrogen bond between its Cl and the face's H and 1 hydrogen bond between its O and the face's H", "shortest_distances_Å": {"its Mo to the face's O": 2.07, "its O to the face's Hf": 2.21, "its Cl to the face's H": 2.14}, "its_most_stretched_bond": "Mo–Cl, by 9%", "bader_charge_of_the_bound_molecule_e": -0.22, "binding_energy_eV": {"r²SCAN+rVV10": -1.92, "rev-vdW-DF2": -1.5, "optB88-vdW": -1.7, "HSE06-D3(BJ)": -1.88, "ωB97M-V": -1.86, "spread": "0.42 eV (22%)"}, "vibrations": "calculated", "desorption": {"log10_prefactor_per_second_at_400_C": 18.1, "log10_rate_constant_per_second": {"r²SCAN+rVV10": [0.8, 4.7, 7.1], "rev-vdW-DF2": [4.8, 7.8, 9.7], "optB88-vdW": [3.0, 6.4, 8.5], "HSE06-D3(BJ)": [1.3, 5.0, 7.4], "ωB97M-V": [1.4, 5.1, 7.5], "spread": [4.0, 3.1, 2.6]}}}, "fastest_reaction_by_r²SCAN+rVV10_at_400_C": {"equation": "O–H* + MoO₂Cl₂ → O–MoO₂Cl* + HCl", "doubts": ["Some of these results are doubtful; see the notes after them."], "sort": "exchange of its Cl with the face's O–H", "lengths_at_its_top_Å": {"O–H, parting": 1.37, "H–Cl, forming": 1.44, "Mo–O, forming": 1.89}, "barrier_eV": {"r²SCAN+rVV10": 0.59, "rev-vdW-DF2": 0.48, "optB88-vdW": 0.54, "HSE06-D3(BJ)": 0.46, "ωB97M-V": 0.71, "spread": "0.25 eV (42%)"}, "reaction_energy_with_the_by_product_in_the_gas_eV": {"r²SCAN+rVV10": -1.02, "rev-vdW-DF2": -0.77, "optB88-vdW": -0.89, "HSE06-D3(BJ)": -1.1, "ωB97M-V": -1.01, "spread": "0.33 eV (32%)"}, "the_same_with_the_product_settled_to_a_lower_form_which_the_rates_do_not_use_eV": {"r²SCAN+rVV10": -1.22, "rev-vdW-DF2": -0.93, "optB88-vdW": -1.05, "HSE06-D3(BJ)": -1.31, "ωB97M-V": -1.21, "spread": "0.38 eV (31%)"}, "desorption_barrier_of_the_by_product_eV": {"r²SCAN+rVV10": 0.36, "rev-vdW-DF2": 0.33, "optB88-vdW": 0.36, "HSE06-D3(BJ)": 0.38, "ωB97M-V": 0.28, "spread": "0.10 eV (28%)"}, "vibrations": "calculated", "log10_prefactor_per_second_at_400_C": 12.4, "notes_on_the_results": {"doubts": ["An approximate top stands in for its transition state, so its rate is rough.", "Its top is a saddle that a separate search of ours found, and wasn't converged again here."]}}, "other_reactions": [{"equation": "MoO₂Cl₂ → MoO₂Cl* + Cl*", "doubts": ["Some of these results are doubtful; see the notes after them."], "notes_on_the_results": {"doubts": ["At 400 °C its product mostly falls back.", "One of its bonds parts where no saddle was located, so its saddle is that of another stage.", "Its saddle is very loose, or another motion's."]}}, {"equation": "O–H* + MoO₂Cl₂ → O–MoOCl₂(OH)*", "doubts": ["Some of these results are doubtful; see the notes after them."], "notes_on_the_results": {"doubts": ["At 400 °C its product mostly falls back.", "Its reaction energy is that of a lower form of the product, to which no way was calculated."]}}], "notes_on_the_results": {"doubts": ["D3's coefficients for Mo switch near these structures, by a step of about 0.09 eV for each such atom, so HSE06-D3(BJ)'s values are less sure."]}}}, "inhibitor_on_the_clean_surfaces": {"TaN(100)": {"cell": "1.54 nm², 96 atoms before the gas, 3×3 k-points and 510 eV", "doubts": ["Some of these results are doubtful; see the notes after them."], "whole_molecule": {"held_by": "1 bond between its N and the face's Ta", "shortest_distances_Å": {"its N to the face's Ta": 2.46}, "its_most_stretched_bond": "Si–N, by 5%", "bader_charge_of_the_bound_molecule_e": -0.03, "binding_energy_eV": {"r²SCAN+rVV10": -1.44, "rev-vdW-DF2": -1.11, "optB88-vdW": -1.23, "spread": "0.33 eV (23%)"}, "vibrations": "calculated", "desorption": {"log10_prefactor_per_second_at_400_C": 19.7, "log10_rate_constant_per_second": {"r²SCAN+rVV10": [7.0, 9.9, 11.6], "rev-vdW-DF2": [10.2, 12.3, "at once"], "optB88-vdW": [9.0, 11.4, 12.9], "spread": [3.2, 2.4, null]}}}, "fastest_reaction_by_r²SCAN+rVV10_at_400_C": {"equation": "SiMe₃(NMe₂) → C₅H₁₄NSi* + H*, by C–H scission, on the face's metal atoms", "sort": "scission of one of its C–H bonds on the face's metal atoms", "lengths_at_its_top_Å": {"C–H, parting": 1.45}, "bader_charge_of_the_gas's_atoms_at_its_end_e": -0.99, "barrier_eV": {"r²SCAN+rVV10": 0.72, "rev-vdW-DF2": 0.73, "optB88-vdW": 0.75, "spread": "0.03 eV (4%)"}, "top_eV": {"r²SCAN+rVV10": -0.72, "rev-vdW-DF2": -0.38, "optB88-vdW": -0.49, "spread": "0.34 eV (47%)"}, "vibrations": "calculated", "log10_prefactor_per_second_at_400_C": 12.5}, "log10_rate_of_the_fastest_reaction_per_site_per_second": {"r²SCAN+rVV10": [4.9, 3.5, 2.5], "rev-vdW-DF2": [1.8, 0.9, 0.4], "optB88-vdW": [2.8, 1.7, 1.0], "spread": [3.1, 2.6, 2.1]}, "other_reactions": [{"equation": "SiMe₃(NMe₂) → SiMe₃* + NMe₂*", "doubts": ["Some of these results are doubtful; see the notes after them."], "r²SCAN+rVV10": {"top_eV": -1.06}, "notes_on_the_results": {"doubts": ["At 400 °C its product mostly falls back.", "Its saddle is very loose, or another motion's."]}}], "notes_on_the_results": {"doubts": ["The single point of the bound molecule has a force of 0.18 eV/Å, where the run that made its structure had 0.02. That run had no spin, and the single point has moments."]}}, "HfO₂": {"cell": "1.19 nm², 105 atoms before the gas, 1×1 k-points and 540 eV", "whole_molecule": {"held_by": "1 bond between its N and the face's Hf", "shortest_distances_Å": {"its N to the face's Hf": 2.73}, "its_most_stretched_bond": "Si–N, by 4%", "bader_charge_of_the_bound_molecule_e": 0.02, "binding_energy_eV": {"r²SCAN+rVV10": -1.17, "rev-vdW-DF2": -0.89, "optB88-vdW": -1.18, "HSE06-D3(BJ)": -1.27, "ωB97M-V": -1.31, "spread": "0.42 eV (36%)"}, "vibrations": "calculated", "desorption": {"log10_prefactor_per_second_at_400_C": 19.1, "log10_rate_constant_per_second": {"r²SCAN+rVV10": [9.3, 11.5, 12.9], "rev-vdW-DF2": [12.1, "at once", "at once"], "optB88-vdW": [9.3, 11.5, 12.8], "HSE06-D3(BJ)": [8.4, 10.8, 12.3], "ωB97M-V": [8.0, 10.5, 12.0], "spread": [4.1, null, null]}}}, "fastest_reaction_by_r²SCAN+rVV10_at_400_C": {"equation": "O–H* + SiMe₃(NMe₂) → O–SiMe₃* + HNMe₂", "sort": "exchange of its NMe₂ with the face's O–H", "lengths_at_its_top_Å": {"O–H, parting": 1.67, "H–N, forming": 1.04, "Si–O, forming": 1.85}, "barrier_eV": {"r²SCAN+rVV10": 0.76, "rev-vdW-DF2": 0.59, "optB88-vdW": 0.73, "HSE06-D3(BJ)": 0.84, "ωB97M-V": 0.98, "spread": "0.39 eV (51%)"}, "top_eV": {"r²SCAN+rVV10": -0.41, "rev-vdW-DF2": -0.29, "optB88-vdW": -0.45, "HSE06-D3(BJ)": -0.43, "ωB97M-V": -0.33, "spread": "0.16 eV (39%)"}, "reaction_energy_with_the_by_product_in_the_gas_eV": {"r²SCAN+rVV10": -0.96, "rev-vdW-DF2": -0.85, "optB88-vdW": -0.94, "HSE06-D3(BJ)": -1.02, "ωB97M-V": -0.95, "spread": "0.17 eV (18%)"}, "desorption_barrier_of_the_by_product_eV": {"r²SCAN+rVV10": 0.95, "rev-vdW-DF2": 0.84, "optB88-vdW": 1.01, "HSE06-D3(BJ)": 0.97, "ωB97M-V": 0.93, "spread": "0.17 eV (18%)"}, "vibrations": "calculated", "log10_prefactor_per_second_at_400_C": 11.7}, "log10_rate_of_the_fastest_reaction_per_site_per_second": {"r²SCAN+rVV10": [0.4, -0.3, -0.6], "rev-vdW-DF2": [-0.8, -1.1, -1.4], "optB88-vdW": [0.7, 0.0, -0.4], "HSE06-D3(BJ)": [0.5, -0.1, -0.5], "ωB97M-V": [-0.4, -0.9, -1.1], "spread": [1.5, 1.1, 1.0]}, "other_reactions": [{"equation": "SiMe₃(NMe₂) → SiMe₃* + NMe₂*, with further changes of bonds", "doubts": ["Some of these results are doubtful; see the notes after them."], "r²SCAN+rVV10": {"top_eV": 0.26}, "notes_on_the_results": {"doubts": ["Bonds other than its own changed too, and the energies include that.", "Its reaction energy is that of a lower form of the product, to which no way was calculated."]}}]}}, "inhibitor_layers": {"TaN(100)": {"form": "a layer of SiC₅H₁₄N from SiMe₃(NMe₂), held by C–Ta and N–Ta bonds (SiMe₃(NMe₂) → SiC₅H₁₄N* + ½ H₂)", "doubts": ["Some of these results are doubtful; see the notes after them."], "molecules_in_the_cell": 3, "molecules_per_nm2": 1.9, "height_Å": 5.0, "bonds_to_the_face": {"C–Ta": {"for_each_molecule": 1.0, "mean_Å": 2.24}, "N–Ta": {"for_each_molecule": 1.0, "mean_Å": 2.42}}, "share_of_the_face_hidden_from_above": 0.79, "widest_opening_from_above_Å": 4.8, "widest_opening_with_one_missing_Å": 5.1, "energy_of_adding_the_first_eV": {"r²SCAN+rVV10": -2.03, "rev-vdW-DF2": -1.69, "optB88-vdW": -1.85, "spread": "0.34 eV (17%)"}, "loss_by_heat": {"equation": "C₅H₁₄NSi* → CH₂* + C₄H₁₂NSi*", "doubts": ["Only the scission of one of each molecule's Si–C bonds was searched. Its other bonds may part far sooner.", "Some of these results are doubtful; see the notes after them."], "top_eV": {"r²SCAN+rVV10": 1.7, "rev-vdW-DF2": 1.57, "optB88-vdW": 1.61, "spread": "0.13 eV (8%)"}, "reaction_energy_eV": {"r²SCAN+rVV10": 1.32, "rev-vdW-DF2": 1.22, "optB88-vdW": 1.17, "spread": "0.15 eV (11%)"}, "vibrations": "calculated and estimated", "log10_rate_of_crossing_its_top_per_molecule_per_second": {"r²SCAN+rVV10": [-3.5, 0.1, 2.4], "rev-vdW-DF2": [-2.2, 1.1, 3.2], "optB88-vdW": [-2.7, 0.8, 3.0], "spread": [1.3, 1.0, 0.8]}, "notes_on_the_results": {"doubts": ["By r²SCAN+rVV10 at 400 °C its product mostly falls back, so its rate of crossing is an upper limit on its decomposing by this path.", "In C₅H₁₄NSi* → CH₂* + C₄H₁₂NSi* nothing was followed to the gas. Its products lie where the path ended, which may be far above their lowest places. So the molecule may decompose nearly as fast as it crosses that top."]}}, "loss_by_H₂": {"equation": "C₅H₁₄NSi* + H₂ → SiMe₃(NMe₂) + H*", "doubts": ["Some of these results are doubtful; see the notes after them."], "top_eV": {"r²SCAN+rVV10": 0.41, "rev-vdW-DF2": 0.49, "optB88-vdW": 0.55, "spread": "0.14 eV (34%)"}, "reaction_energy_with_the_by_product_in_the_gas_eV": {"r²SCAN+rVV10": 1.01, "rev-vdW-DF2": 0.74, "optB88-vdW": 0.93, "spread": "0.27 eV (27%)"}, "vibrations": "calculated", "log10_rate_per_molecule_per_second": {"r²SCAN+rVV10": [-0.7, 0.2, 0.8], "rev-vdW-DF2": [-1.4, -0.4, 0.3], "optB88-vdW": [-2.1, -0.8, -0.1], "spread": [1.4, 1.0, 0.9]}, "notes_on_the_results": {"doubts": ["The layer is crowded, in that its weakest molecule gains 0.5 eV less than a lone one in r²SCAN+rVV10. Any one molecule's loss can relieve that, so a fast loss may only thin the layer.", "This is of H₂'s binding. The single point of the bound molecule, whose energy is the one used, lies 0.05 eV below the run that made its structure, so the two are probably in different electronic states."]}}, "notes_on_the_results": {"doubts": ["The program warned of the clean slab (uncompensated moments).", "The program warned of the cell with 1 molecule (density in vacuum).", "The program warned of the cell with 2 molecules (density in vacuum).", "The single point of the cell with 3 molecules lies 0.05 eV below its relaxation's last energy, so the two are in unlike electronic states.", "The program warned of the cell with 3 molecules (density in vacuum).", "The single point of the cell with 4 molecules lies 0.06 eV below its relaxation's last energy, so the two are in unlike electronic states.", "The program warned of the cell with 4 molecules (density in vacuum).", "The program warned of the layer with a hole (density in vacuum)."]}}, "HfO₂": {"height_Å": 3.5, "bonds_to_the_face": {"Si–O": {"for_each_molecule": 1.0, "mean_Å": 1.66}}, "share_of_the_face_hidden_from_above": 0.76, "widest_opening_from_above_Å": 3.5, "widest_opening_with_one_missing_Å": 5.1, "face's_protons_left_in_the_cell": {"O–H": 5}, "energy_of_adding_the_first_eV": {"r²SCAN+rVV10": -1.02, "rev-vdW-DF2": -0.89, "optB88-vdW": -1.01, "HSE06-D3(BJ)": -1.08, "ωB97M-V": -1.03, "spread": "0.19 eV (19%)"}, "loss_by_heat": {"equation": "C₃H₉OSi* + H* → C₃H₁₀OSi", "top_eV": {"r²SCAN+rVV10": 0.8, "rev-vdW-DF2": 0.73, "optB88-vdW": 0.74, "HSE06-D3(BJ)": 0.8, "ωB97M-V": 0.88, "spread": "0.15 eV (19%)"}, "note": "In r²SCAN+rVV10 its top is crossed far faster than this, and the rate is set by the escape of what leaves.", "reaction_energy_with_the_by_product_adsorbed_eV": {"r²SCAN+rVV10": 0.79, "rev-vdW-DF2": 0.72, "optB88-vdW": 0.72, "HSE06-D3(BJ)": 0.78, "ωB97M-V": 0.82, "spread": "0.10 eV (13%)"}, "reaction_energy_with_the_by_product_in_the_gas_eV": {"r²SCAN+rVV10": 2.28, "rev-vdW-DF2": 2.02, "optB88-vdW": 2.25, "HSE06-D3(BJ)": 2.31, "ωB97M-V": 2.36, "spread": "0.34 eV (15%)"}, "vibrations": "calculated", "log10_rate_per_molecule_per_second": {"r²SCAN+rVV10": [-2.8, 1.8, 4.7], "rev-vdW-DF2": [-0.3, 3.8, 6.3], "optB88-vdW": [2.0, 4.9], "HSE06-D3(BJ)": [-3.1, 1.6, 4.5], "ωB97M-V": [-3.6, 1.2, 4.2]}}, "loss_by_H₂": {"equation": "C₃H₉OSi* + H₂ → C₃H₁₀OSi + H*", "top_eV": {"r²SCAN+rVV10": 1.52, "rev-vdW-DF2": 1.53, "optB88-vdW": 1.58, "HSE06-D3(BJ)": 1.52, "ωB97M-V": 1.61, "spread": "0.09 eV (6%)"}, "reaction_energy_with_the_by_product_in_the_gas_eV": {"r²SCAN+rVV10": 2.01, "rev-vdW-DF2": 1.93, "optB88-vdW": 2.15, "HSE06-D3(BJ)": 1.98, "ωB97M-V": 1.98, "spread": "0.22 eV (11%)"}, "vibrations": "calculated", "log10_rate_per_molecule_per_second": {"r²SCAN+rVV10": [-12.2, -8.9, -6.7], "rev-vdW-DF2": [-12.3, -8.9, -6.8], "optB88-vdW": [-12.9, -9.3, -7.1], "HSE06-D3(BJ)": [-12.2, -8.8, -6.7], "ωB97M-V": [-13.1, -9.6, -7.3], "spread": [0.9, 0.8, 0.6]}}}}, "precursor_on_a_full_layer": {"HfO₂": {"note": "These take the layer as given, though r²SCAN+rVV10 doesn't show it to stay at 400 or 550 °C.", "cell": "1.19 nm², with 141 atoms in the slab and its layer, 1×1 k-points and a cutoff of 540 eV", "not_searched": ["The clean face's reaction O–H* + MoO₂Cl₂ → O–MoOCl₂(OH)* wasn't searched here."], "whole_molecule": {"held_by": "bonding of its Mo to the face's O and hydrogen bonding of its O to the face's H", "shortest_distances_Å": {"its O to the face's H": 1.75, "its Mo to the face's O": 2.07}, "height_of_its_Mo_above_the_undisturbed_layer's_highest_heavy_atom_Å": -3.2, "bader_charge_of_the_bound_molecule_e": -0.25, "binding_energy_eV": {"r²SCAN+rVV10": -1.19, "rev-vdW-DF2": -0.83, "optB88-vdW": -1.09, "HSE06-D3(BJ)": -1.43, "spread": "0.60 eV (50%)"}, "vibrations": "estimated", "desorption": {"log10_prefactor_per_second_at_400_C": 17.8, "log10_rate_constant_per_second": {"r²SCAN+rVV10": [6.8, 9.2, 10.8], "rev-vdW-DF2": [10.3, 12.0, 13.0], "optB88-vdW": [7.7, 10.0, 11.4], "HSE06-D3(BJ)": [4.5, 7.5, 9.4], "spread": [5.8, 4.5, 3.6]}}}, "fastest_reaction_by_r²SCAN+rVV10_at_400_C": {"equation": "O–H* + MoO₂Cl₂ → O–MoO₂Cl* + HCl", "doubts": ["Some of these results are doubtful; see the notes after them."], "sort": "exchange of its Cl with the face's O–H", "lengths_at_its_top_Å": {"O–H, parting": 2.22, "H–Cl, forming": 1.3, "Mo–O, forming": 1.89}, "barrier_eV": {"r²SCAN+rVV10": 0.88, "rev-vdW-DF2": 0.82, "optB88-vdW": 0.8, "HSE06-D3(BJ)": 0.85, "spread": "0.08 eV (9%)"}, "top_eV": {"r²SCAN+rVV10": -0.32, "rev-vdW-DF2": -0.01, "optB88-vdW": -0.29, "HSE06-D3(BJ)": -0.58, "spread": "0.57 eV (178%)"}, "reaction_energy_with_the_by_product_in_the_gas_eV": {"r²SCAN+rVV10": -0.33, "rev-vdW-DF2": -0.16, "optB88-vdW": -0.36, "HSE06-D3(BJ)": -0.64, "spread": "0.48 eV (145%)"}, "vibrations": "calculated and from the clean face and estimated", "log10_prefactor_per_second_at_400_C": 13.2, "notes_on_the_results": {"doubts": ["Its saddle wasn't followed down to the reactants and the products.", "In the learned potential its products didn't keep the equation's bonds while they lay together on the surface, so only their energy apart is given.", "Other bonds changed too, or an inhibitor was pushed up, and the energies include that."]}}, "log10_rate_of_the_fastest_reaction_per_site_per_second": {"r²SCAN+rVV10": [2.2, 1.5, 1.2], "rev-vdW-DF2": [-0.8, -0.8, -0.7], "optB88-vdW": [1.9, 1.3, 1.0], "HSE06-D3(BJ)": [4.0, 3.4, 2.7], "spread": [4.8, 4.2, 3.4]}, "other_reactions": [{"equation": "MoO₂Cl₂ → MoO₂Cl* + Cl*", "doubts": ["Some of these results are doubtful; see the notes after them."], "r²SCAN+rVV10": {"top_eV": 0.03}, "notes_on_the_results": {"doubts": ["At 400 °C its product mostly falls back.", "Other bonds changed too, or an inhibitor was pushed up, and the energies include that."]}}, {"equation": "O–[C₃H₉Si]* + MoO₂Cl₂ → O–MoOCl₂(O[C₃H₉Si])*, where the inhibitor's group is in square brackets", "doubts": ["Some of these results are doubtful; see the notes after them."], "r²SCAN+rVV10": {"top_eV": 0.26}, "notes_on_the_results": {"doubts": ["At 400 °C its product mostly falls back.", "Its saddle wasn't followed down to the reactants and the products."]}}]}}, "precursor_on_a_layer_with_one_molecule_missing": {"HfO₂": {"note": "These take the layer as given, though r²SCAN+rVV10 doesn't show it to stay at 400 or 550 °C.", "cell": "1.19 nm², with 129 atoms in the slab and its layer, 1×1 k-points and a cutoff of 540 eV", "doubts": ["Some of these results are doubtful; see the notes after them."], "not_searched": ["The clean face's reaction O–H* + MoO₂Cl₂ → O–MoOCl₂(OH)* wasn't searched here."], "whole_molecule": {"held_by": "bonding of its Mo to the face's O, bonding of its O to the face's Hf and hydrogen bonding of its Cl to the face's H", "shortest_distances_Å": {"its Mo to the face's O": 2.08, "its O to the face's Hf": 2.37}, "height_of_its_Mo_above_the_undisturbed_layer's_highest_heavy_atom_Å": -3.4, "bader_charge_of_the_bound_molecule_e": -0.22, "binding_energy_eV": {"r²SCAN+rVV10": -1.61, "rev-vdW-DF2": -1.21, "optB88-vdW": -1.47, "HSE06-D3(BJ)": -1.74, "spread": "0.53 eV (33%)"}, "vibrations": "estimated", "desorption": {"log10_prefactor_per_second_at_400_C": 18.7, "log10_rate_constant_per_second": {"r²SCAN+rVV10": [3.4, 6.8, 9.0], "rev-vdW-DF2": [7.2, 9.8, 11.4], "optB88-vdW": [4.7, 7.8, 9.8], "HSE06-D3(BJ)": [2.1, 5.8, 8.1], "spread": [5.1, 4.0, 3.3]}}}, "fastest_reaction_by_r²SCAN+rVV10_at_400_C": {"equation": "O–H* + MoO₂Cl₂ → O–MoO₂Cl* + HCl", "sort": "exchange of its Cl with the face's O–H", "lengths_at_its_top_Å": {"O–H, parting": 1.11, "H–Cl, forming": 1.7, "Mo–O, forming": 1.92}, "barrier_eV": {"r²SCAN+rVV10": 0.75, "rev-vdW-DF2": 0.68, "optB88-vdW": 0.69, "HSE06-D3(BJ)": 0.73, "spread": "0.07 eV (9%)"}, "top_eV": {"r²SCAN+rVV10": -0.85, "rev-vdW-DF2": -0.54, "optB88-vdW": -0.78, "HSE06-D3(BJ)": -1.02, "spread": "0.48 eV (56%)"}, "reaction_energy_with_the_by_product_in_the_gas_eV": {"r²SCAN+rVV10": -0.74, "rev-vdW-DF2": -0.57, "optB88-vdW": -0.72, "HSE06-D3(BJ)": -0.94, "spread": "0.37 eV (50%)"}, "desorption_barrier_of_the_by_product_eV": {"r²SCAN+rVV10": 0.41, "rev-vdW-DF2": 0.37, "optB88-vdW": 0.47, "HSE06-D3(BJ)": 0.44, "spread": "0.10 eV (24%)"}, "vibrations": "calculated and from the clean face and estimated", "log10_prefactor_per_second_at_400_C": 13.2}, "log10_rate_of_the_fastest_reaction_per_site_per_second": {"r²SCAN+rVV10": [4.2, 4.1, 3.6], "rev-vdW-DF2": [3.6, 2.5, 1.8], "optB88-vdW": [4.2, 3.9, 3.2], "HSE06-D3(BJ)": [4.2, 4.2, 4.0], "spread": [0.6, 1.7, 2.2]}, "other_reactions": [{"equation": "MoO₂Cl₂ → MoO₂Cl* + Cl*", "doubts": ["Some of these results are doubtful; see the notes after them."], "notes_on_the_results": {"doubts": ["Its top is a constrained structure, and no saddle.", "At 400 °C its product mostly falls back.", "No top was located before its product, and none is given. A constrained structure beyond that product stands in for one in its rates, which would be about the same without it.", "Other bonds changed too, or an inhibitor was pushed up, and the energies include that."]}}, {"equation": "O–[C₃H₉Si]* + MoO₂Cl₂ → O–MoOCl₂(O[C₃H₉Si])*, where the inhibitor's group is in square brackets", "r²SCAN+rVV10": {"top_eV": 0.53, "reaction_energy_eV": -1.46}}], "notes_on_the_results": {"doubts": ["D3's coefficients for Mo switch near these structures, by a step of about 0.12 eV for each such atom, so HSE06-D3(BJ)'s values are less sure."]}}}, "comparison": {"about": "These are calculated steps on ideal slabs, and no forecast of whether or where a film grows, even where the methods agree. A rule that we built on such steps called 22 of 50 published cases of selective deposition rightly (44%), where always saying “no selectivity” gets 25. What follows comes from the same states as the rates above. The precursor's uptake is how often an empty site gains it for at least a second. Where the bound molecule stays that long, every collision is assumed to count, less any that a calculated saddle before that state turns back. Otherwise it's the collisions times the chance of its likeliest reaction that leaves its central atom there. It has a range where a product can fall back or carry that atom off, or where the whole molecule, if it ignored its neighbours, would fill most sites but leaves within a second, as the further step that uses that state up takes a second or no time. Where r²SCAN+rVV10 has a by-product leave within that second, its calculated exit is the further step, and gives no range. By our own criterion the inhibitor stays where a lone molecule takes the layer's form within 100 s at 100 Pa, and then can't return to the gas within a second. A form that loses an H to a metal, or an acidic one to a bare metallic nitride's N or a metal's adsorbed O (whose hop to the metal is assumed), stays instead unless it's over 0.2 eV uphill in free energy, with that H adsorbed or gone as H₂ at 0.1 Pa, and always where we lack the H's energy. The layer is then taken to be complete, unless heat removes one of its molecules, or takes one over the top of a scission on a metal (other than a β hydrogen's), within a second, which may only thin it, and the precursor then has no rate. Nor has it where a form that wouldn't last crosses such a top, or loses one of two fragments other than H, sooner than it returns to the gas. Otherwise, where no form stays the surface is taken to be clean, though a few molecules may still break there, and where only another form does, whose layer wasn't calculated, the precursor has no rate. A layer is full by our own cut-off on what a further molecule gains, and a missing molecule's site is as it was before the inhibitor came. Further bonds, cross-links and reactions of a molecule's leftover ligands are left out, and only a few sorts of loss were searched. A form that has given off a by-product is assumed not to return, though on a hydroxylated oxide it might, by taking a neighbouring OH's proton.", "the_inhibitor's_fate": {"TaN(100)": {"note": "These leave out a possible way of decomposing, which wasn't searched.", "r²SCAN+rVV10": ["stays", "may decompose", "thins or decomposes"], "rev-vdW-DF2": ["stays", "thins or decomposes", "thins or decomposes"], "optB88-vdW": ["stays", "thins or decomposes", "thins or decomposes"]}, "HfO₂": {"r²SCAN+rVV10": ["stays", "thins or decomposes", "thins or decomposes"], "rev-vdW-DF2": ["stays", "thins or decomposes", "thins or decomposes"], "optB88-vdW": ["stays", "thins or decomposes", "thins or decomposes"], "HSE06-D3(BJ)": ["stays", "thins or decomposes", "thins or decomposes"], "ωB97M-V": ["stays", "thins or decomposes", "thins or decomposes"]}}, "log10_of_the_precursor's_uptake_on_TaN(100)_over_that_on_HfO₂": {"without the inhibitor": {"r²SCAN+rVV10": [0.0, 0.0, 0.0], "rev-vdW-DF2": [0.0, 0.0, 0.1], "optB88-vdW": [0.0, 0.0, 0.0], "spread": [0.0, 0.0, 0.1]}}, "at_400_C": {"the inhibitor": "By r²SCAN+rVV10, on TaN(100) the inhibitor may decompose, and on HfO₂ it thins or decomposes. On TaN(100) heat breaks up a better-held molecule of the layer in very roughly 10^0 s (C₅H₁₄NSi* → CH₂* + C₄H₁₂NSi*, +1.3 eV), though its fragments lie so high, where its path ended, that they would nearly always rejoin. What that leaves can differ from the calculated gap. On TaN(100) H₂ removes a better-held molecule of the layer in very roughly 10^0 s (C₅H₁₄NSi* + H₂ → SiMe₃(NMe₂) + H*, +1.0 eV), which may only thin it, as it's crowded. What that leaves can differ from the calculated gap. On HfO₂ heat removes a better-held molecule of the layer in about 10^-2 s (C₃H₉OSi* + H* → C₃H₁₀OSi, +2.3 eV). What that leaves can differ from the calculated gap.", "without the inhibitor": "By r²SCAN+rVV10, on TaN(100) the precursor binds by 6.8 eV and stays, and is assumed to be taken up at every collision, which is an upper limit, as any barrier on its way in is left out. On HfO₂ the precursor is taken up by reacting (O–H* + MoO₂Cl₂ → O–MoO₂Cl* + HCl), at very roughly 10^4 s⁻¹. On HfO₂ the top is approximate, so the rate is rough. Its calculated uptake is within tenfold on the two by all 3 methods. It's over 1 s⁻¹ on both by all 3 methods."}}}